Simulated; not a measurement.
{"material": "amorphous Si₇₀Na₃₀ oxide", "nominal_atomic_percent": {"Na": 11.76, "O": 60.78, "Si": 27.45}, "how_its_cells_were_made": "The learned potential PET-MAD-S 1.6 cooled 6 melts of about 102 atoms (starting temperature 3600 to 4100 K) at 79 to 90 K/ps, with its pressure corrected to DFT's, to 45% of their starting temperature, and then to 300 K in a few ps. VASP, in r²SCAN+rVV10 without spin, then relaxed each glass's atoms and volume at 0 K. Springs kept the hot anions from pairing. So fast a quench leaves more disorder than a real glass has, and the composition may really crystallise or unmix.", "cell": "Number 4 of 6. One cell's values scatter about the glass's.", "atoms_in_the_cell": {"Na": 12, "O": 62, "Si": 28}, "structure": {"method": "A learned potential's quench, last relaxed in r²SCAN+rVV10 by our DFT code.", "cubic_cell_side_angstrom": 11.457, "positions_angstrom": {"Na": [[0.32, 7.05, 2.09], [9.71, 3.53, 8.22], [2.96, 1.47, 6.58], [3.46, 7.1, 7.95], [10.42, 11.37, 6.98], [11.23, 8.92, 4.3], [10.66, 4.69, 4.62], [2.93, 6.29, 4.56], [4.9, 1.68, 0.83], [5.92, 6.57, 6.15], [4.89, 4.06, 7.7], [2.24, 0.12, 1.07]], "O": [[1.77, 7.95, 3.52], [6.56, 3.11, 5.59], [2.79, 9.25, 1.41], [1.78, 1.47, 4.34], [7.21, 5.56, 10.33], [3.77, 0.15, 8.51], [5.71, 3.91, 3.21], [6.68, 10.54, 10.22], [3.24, 1.33, 10.9], [5.4, 6.09, 8.42], [2.52, 9.33, 7.94], [7.52, 8.58, 3.13], [0.85, 4.81, 7.32], [0.66, 3.48, 1.04], [4.11, 10.54, 6.2], [0.46, 6.45, 11.25], [2.46, 5.32, 0.9], [2.74, 7.53, 10.8], [9.27, 10.33, 9.92], [0.39, 1.1, 2.12], [7.92, 6.4, 7.86], [0.59, 3.2, 9.38], [10.25, 6.51, 6.54], [9.18, 3.74, 6.12], [8.76, 10.24, 4.83], [6.87, 8.01, 9.67], [8.17, 9.63, 0.8], [10.81, 0.31, 4.41], [0.08, 9.39, 8.98], [2.77, 3.41, 2.71], [8.49, 1.38, 5.05], [4.82, 8.97, 11.11], [9.55, 5.41, 11.39], [4.18, 7.91, 5.83], [5.04, 9.33, 8.46], [9.31, 8.63, 7.88], [10.65, 5.82, 9.0], [10.31, 1.42, 8.55], [4.63, 4.92, 5.48], [6.19, 9.52, 5.13], [7.1, 2.13, 1.87], [4.15, 2.41, 4.73], [1.01, 7.37, 7.64], [8.14, 7.82, 5.63], [8.24, 0.67, 0.07], [7.42, 4.6, 1.3], [1.35, 0.64, 9.05], [8.29, 3.66, 3.67], [11.35, 1.35, 11.08], [10.0, 8.29, 2.33], [0.84, 5.14, 3.12], [9.87, 7.85, 10.39], [8.82, 0.28, 2.64], [9.7, 2.42, 1.38], [3.91, 9.6, 3.74], [7.87, 7.12, 1.03], [2.9, 3.24, 7.93], [2.2, 5.28, 9.59], [1.41, 10.5, 3.25], [0.35, 9.7, 6.34], [3.68, 0.93, 2.5], [2.6, 10.26, 10.51]], "Si": [[4.56, 9.3, 5.19], [3.87, 10.19, 7.75], [5.83, 9.22, 9.87], [10.5, 6.37, 10.51], [9.19, 0.22, 4.2], [8.52, 8.4, 1.83], [7.14, 3.64, 2.53], [3.21, 9.0, 11.33], [8.48, 1.36, 1.48], [2.5, 9.25, 3.04], [7.98, 5.71, 0.29], [0.95, 9.04, 7.62], [2.77, 0.33, 9.81], [8.1, 10.6, 11.0], [8.16, 3.0, 5.21], [0.11, 1.62, 9.47], [5.22, 3.65, 4.77], [11.26, 2.14, 1.01], [1.72, 4.03, 8.56], [0.75, 0.47, 3.57], [6.76, 6.49, 9.07], [3.15, 2.01, 3.49], [7.64, 9.06, 4.64], [11.45, 6.14, 7.6], [2.03, 6.07, 11.0], [10.0, 9.05, 9.31], [8.9, 7.35, 6.99], [1.65, 4.36, 2.02]]}}, "density": {"method": "The volume that VASP's r²SCAN+rVV10 gave after the learned potential's quench.", "known_error": "It was 4% from the measured density (root mean square) in 45 oxide glasses and dense films.", "g_per_cm3": 2.27}, "thermal_conductivity": {"method": "Calculated by the harmonic theory of Allen and Feldman, in r²SCAN+rVV10 without spin, by our plane-wave PAW DFT code. That relaxed the cell's atoms again at its volume, to 0.003 eV/Å, and found its force constants by perturbation theory, at 500 eV and Γ. They were interpolated to 4×4×4 wavevectors, with the long-ranged forces of the Born charges. A mode's diffusivity sums its couplings to the others by the heat flux, and we gave that sum's delta function a Gaussian's standard deviation of 1.3 meV, which is four spacings of the lower half of the modes. The modes have Bose–Einstein statistics, and the structure is frozen at every temperature. Anharmonicity, the long free paths of sound waves, any electrons' heat and a film's interfaces are left out.", "known_error": "It usually reads low, and it failed its check on films. For about 55 bulk oxide glasses at room temperature, it gave a median 0.8 of the measured value, and 0.65 to 1.1 for eight in ten. About a quarter of those were measured as diffusivities, which we multiplied by our own heat capacities. For 19 oxide and nitride films the median was 0.8 too, but that range was 0.5 to 1.6, and it predicted the changes between one laboratory's films no better than assuming none. In–Zn and In–Ga–Zn oxides read 0.45 to 0.75, and no oxide of Hf or Zr could be checked. Other temperatures are nearly unchecked, and the cold values can be much lower still, as Si₃N₄'s was at 100 K.", "at_300_k_w_per_m_k": 0.802, "along_x_y_and_z_at_300_k_w_per_m_k": [0.854, 0.754, 0.797], "by_temperature_w_per_m_k": {"100 K": 0.428, "150 K": 0.579, "200 K": 0.679, "250 K": 0.75, "300 K": 0.802, "400 K": 0.874, "500 K": 0.919, "600 K": 0.949}}, "dielectric_response": {"method": "Perturbation theory in r²SCAN+rVV10 by our DFT code, on a shifted 2×2×2 mesh, with the ions' part from the harmonic modes at Γ. One soft mode can dominate that part in a cell.", "known_error": "These weren't themselves checked against measurements. In 356 oxide cells both constants were a median 2% above those of a method in VASP, whose static constant erred by about 25% against measured oxides. That one was 1.6 to 1.8 times too high for five of nine films with much La or Zr, and only 0.4 to 0.6 of the four highest measured constants, those of Nb₂O₅, SrTa₂O₆, LaLuO₃ and a bismuth borate.", "electronic_dielectric_constant": 2.16, "static_dielectric_constant": 4.95, "mean_born_charges_e": {"Na": 1.06, "O": -1.6, "Si": 3.09}}, "run_times": ["r²SCAN+rVV10 relaxation, perturbation theory with a field and Allen–Feldman sums in our DFT code (102 atoms): 504 s on 16 vCPUs (AMD EPYC)."]}